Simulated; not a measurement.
{"material": "amorphous Zr₀.₆Pr₀.₄O₁.₈ on monolayer WSe₂", "family": "amorphous insulators on monolayer channels", "design": {"channel": "WSe2", "host": "Zr", "guest": "Pr", "share": 0.4, "nitrogen": 0}, "what": "one periodic stack of amorphous Zr₀.₆Pr₀.₄O₁.₈ and monolayer WSe₂, with two interfaces", "formula": "Pr16W12Zr24H8O76Se24", "method": "A stack is periodic, with one perfect trigonal prismatic sheet of 12 formula units between the two faces of a film of the insulator. The film was melted and quenched alone by the learned potential PET-MAD, with every mass set to 25 u, and four hydrogens on each face, which extra anions balance (two H₂O in an oxide). Restraints kept it within 21 Å, the anions apart, and each hydrogen on an anion near its face. That potential, with D3's dispersion, laid the sheet on the film and set the stack's height. Then r²SCAN+rVV10 relaxed its atoms for up to about eight steps at Γ, and r²SCAN at one other k-point lined up the sheet and the film's middle by the potentials at their atoms. The insulator's edges are medians over 6 cells of the glass alone, which PET-MAD quenched and r²SCAN relaxed. They are from PBE0 with 1/ε∞ of exact exchange, in one snapshot of PET-MAD's zero-point and 300 K vibrations. The sheet is cut from the 2H crystal, as r²SCAN+rVV10 relaxes that. Its edges are the free sheet's in HSE06, each moved as spin–orbit coupling moves r²SCAN's. The code is our DFT code, but for the crystal, the spin–orbit shifts and the glass's ε∞, which are VASP's.", "check_against_measurements": {"summary": "This method failed its check, against 20 barriers for holes by photoemission on MoS₂ and WS₂ of one or more layers. A change of insulator was 1.31 eV off (root mean square), where 0.5 was allowed and predicting no change gives 1.28. The values were 1.0 eV off, and the worst, one each of TiO₂ and ZnO, 2.5 eV. Three changes of channel on silica were 0.95 eV off, against 0.57. Six conduction edges by internal photoemission were from 0.4 eV too low to 1.4 eV too high. These figures are from before hydrogen was tethered to the anions in the melt. The channel's gap, which the barrier for electrons subtracts, is unchecked, as are the density, the permittivity and the bonds.", "properties": {}}, "known_limit": "Where our DFT code holds a lanthanide's 4f shell in the core, it uses pslibrary's PAW files with an added f projector. That projector was set by agreement with VASP, so a repeat in VASP isn't wholly independent.", "caveats": ["The barriers rest on the dipoles of the film's faces, which the potential and the assumed amount of hydrogen set, and the standard errors leave that out. The potential feels no long-range field, and nothing keeps a film unpolarised. So a stack's barriers are for the film's middle, between faces whose own can differ by 2 eV. An insulator that is grown on a sheet may meet it quite differently, and its screening of the sheet's gap isn't included.", "A stack has a gap if r²SCAN gives it over 0.3 eV at its one k-point. The others are averaged in, and the mean is unsound if they are the majority.", "The learned potential treated Pr as La. DFT has Pr with its 4f shell in the core, so the edges leave out any 4f levels.", "By our own rule, a cell is partly crystallised if its cations' strongest Bragg peak is over half a perfect crystal's. Glassy ones have 0.15 to 0.4 of it, and some lie between.", "The hybrid's gaps of these glasses can miss those of real films by about 2 eV either way. Silica's is 9.9 eV against a measured 8.9 (Afanas'ev and Stesmans, 2000).", "The quick quench leaves defects in some films, such as molecules of water, or silicon with under four anions."], "this_stack": {"electron_barrier_ev": 1.862, "hole_barrier_ev": 1.992, "r2scan_gap_at_one_k_point_ev": 2.271}, "mean_of_all_stacks": {"electron_barrier_ev": 2.228, "hole_barrier_ev": 1.626, "percent_with_a_gap": 100.0}, "partly_crystallised": false, "strongest_bragg_peak_of_the_cations": 0.257, "closest_pair_across_without_hydrogen": {"atoms": "Se–O", "angstrom": 3.14}, "hydrogens_on_no_anion": 0, "oxygens_with_two_or_more_hydrogens": 0, "quench_ps": 15.3, "structure_from_learned_potential": {"lattice_angstrom": [[11.424, 0.0, 0.0], [-5.712, 9.894, 0.0], [0.0, 0.0, 24.128]], "sites_fractional": [["W", 0.1631, 0.6552, 0.0576], ["Se", 0.8328, 0.3238, 0.9884], ["Se", 0.8323, 0.3238, 0.1255], ["W", 0.3312, 0.9902, 0.0572], ["Se", 0.9981, 0.6559, 0.9877], ["Se", 0.9977, 0.6576, 0.1261], ["W", 0.1664, 0.1567, 0.0556], ["Se", 0.8318, 0.823, 0.9867], ["Se", 0.8329, 0.8248, 0.1255], ["W", 0.3319, 0.4906, 0.0571], ["Se", 0.9987, 0.1573, 0.987], ["Se", 0.9991, 0.1547, 0.1235], ["W", 0.4981, 0.8227, 0.0575], ["Se", 0.1651, 0.4901, 0.9882], ["Se", 0.1646, 0.4892, 0.126], ["W", 0.4979, 0.3248, 0.0573], ["Se", 0.1659, 0.9893, 0.9871], ["Se", 0.1646, 0.9905, 0.1255], ["W", 0.6658, 0.6586, 0.0571], ["Se", 0.3329, 0.3253, 0.9876], ["Se", 0.3303, 0.3228, 0.1258], ["W", 0.8316, 0.9888, 0.0559], ["Se", 0.4989, 0.6574, 0.9884], ["Se", 0.4985, 0.6571, 0.1263], ["W", 0.6657, 0.1577, 0.057], ["Se", 0.3291, 0.8203, 0.9897], ["Se", 0.3311, 0.8233, 0.1261], ["W", 0.832, 0.4909, 0.0571], ["Se", 0.4989, 0.1587, 0.9889], ["Se", 0.4984, 0.1574, 0.1258], ["W", 0.9982, 0.8235, 0.0562], ["Se", 0.6645, 0.4917, 0.9891], ["Se", 0.6653, 0.4913, 0.1261], ["W", 0.999, 0.3237, 0.0567], ["Se", 0.6642, 0.9899, 0.9884], ["Se", 0.6661, 0.9908, 0.1255], ["O", 0.7924, 0.8642, 0.7187], ["O", 0.4601, 0.9658, 0.882], ["O", 0.606, 0.6126, 0.6892], ["Zr", 0.4211, 0.4892, 0.3477], ["O", 0.9885, 0.1481, 0.7371], ["O", 0.3335, 0.1188, 0.7466], ["O", 0.3084, 0.3896, 0.7391], ["Pr", 0.4619, 0.2741, 0.4497], ["O", 0.069, 0.918, 0.3269], ["O", 0.0597, 0.0991, 0.5339], ["O", 0.3482, 0.7032, 0.4308], ["Zr", 0.1339, 0.9631, 0.5128], ["O", 0.9158, 0.3398, 0.7143], ["O", 0.5866, 0.4578, 0.368], ["O", 0.6416, 0.8699, 0.5012], ["O", 0.62, 0.1897, 0.8046], ["Pr", 0.8111, 0.0783, 0.6724], ["Pr", 0.3606, 0.548, 0.4901], ["Zr", 0.9847, 0.3093, 0.3162], ["Zr", 0.4667, 0.1236, 0.5927], ["O", 0.6252, 0.1591, 0.6511], ["O", 0.4147, 0.9323, 0.7798], ["Zr", 0.3284, 0.8441, 0.476], ["O", 0.0588, 0.2754, 0.6296], ["Pr", 0.0905, 0.2286, 0.4421], ["O", 0.5584, 0.5168, 0.8085], ["O", 0.2194, 0.5533, 0.6865], ["O", 0.5327, 0.6187, 0.4251], ["O", 0.0932, 0.0112, 0.4296], ["O", 0.7752, 0.7839, 0.3775], ["Zr", 0.1689, 0.9637, 0.6964], ["O", 0.5732, 0.2436, 0.5303], ["Pr", 0.237, 0.6747, 0.3433], ["Pr", 0.8995, 0.6013, 0.526], ["O", 0.7428, 0.8848, 0.6041], ["Zr", 0.2109, 0.2437, 0.5868], ["O", 0.9946, 0.3389, 0.4095], ["O", 0.011, 0.5069, 0.3371], ["O", 0.8852, 0.3847, 0.4985], ["O", 0.3725, 0.3497, 0.5297], ["Zr", 0.4216, 0.6002, 0.6758], ["O", 0.7965, 0.2716, 0.3319], ["O", 0.6451, 0.5155, 0.4969], ["Pr", 0.5898, 0.8347, 0.3956], ["O", 0.5674, 0.3123, 0.7301], ["O", 0.7476, 0.4049, 0.8802], ["O", 0.4101, 0.4068, 0.273], ["Pr", 0.2062, 0.7192, 0.6267], ["O", 0.1421, 0.7678, 0.7127], ["Pr", 0.9103, 0.3784, 0.8178], ["O", 0.1479, 0.7983, 0.5362], ["O", 0.6649, 0.8599, 0.8245], ["Zr", 0.8115, 0.7631, 0.6524], ["Zr", 0.98, 0.3459, 0.5637], ["Zr", 0.647, 0.7059, 0.7738], ["O", 0.4576, 0.6755, 0.7535], ["Zr", 0.8676, 0.4108, 0.4005], ["O", 0.6431, 0.9703, 0.3129], ["O", 0.8738, 0.6562, 0.6974], ["O", 0.0124, 0.891, 0.6408], ["O", 0.307, 0.0198, 0.4674], ["Pr", 0.9347, 0.9997, 0.8106], ["O", 0.5084, 0.98, 0.4292], ["Zr", 0.6126, 0.3719, 0.8154], ["Zr", 0.5138, 0.0954, 0.725], ["O", 0.0542, 0.6291, 0.8206], ["O", 0.7515, 0.5824, 0.6009], ["Pr", 0.7749, 0.4265, 0.6762], ["O", 0.3127, 0.3751, 0.4148], ["O", 0.4304, 0.2683, 0.8525], ["O", 0.8606, 0.0277, 0.4451], ["Zr", 0.1008, 0.3475, 0.7149], ["Zr", 0.9581, 0.6989, 0.7737], ["O", 0.337, 0.9091, 0.3248], ["Zr", 0.8457, 0.9602, 0.5236], ["O", 0.6651, 0.272, 0.4187], ["O", 0.3303, 0.6038, 0.8642], ["Pr", 0.5623, 0.1208, 0.3381], ["O", 0.9143, 0.8283, 0.515], ["O", 0.3585, 0.4147, 0.6331], ["O", 0.8309, 0.7455, 0.812], ["O", 0.8066, 0.4823, 0.7737], ["O", 0.1487, 0.1442, 0.8484], ["Zr", 0.3912, 0.2981, 0.6986], ["O", 0.181, 0.7895, 0.4173], ["O", 0.8146, 0.1336, 0.8546], ["Zr", 0.7025, 0.6036, 0.4174], ["Pr", 0.6816, 0.1375, 0.4888], ["O", 0.5136, 0.3156, 0.6279], ["O", 0.9936, 0.1416, 0.344], ["Pr", 0.3051, 0.3862, 0.8395], ["O", 0.9876, 0.2952, 0.2356], ["O", 0.387, 0.1552, 0.3678], ["O", 0.2162, 0.159, 0.6627], ["O", 0.6562, 0.0327, 0.7396], ["O", 0.4427, 0.7787, 0.6487], ["O", 0.2088, 0.4328, 0.3163], ["O", 0.4937, 0.9788, 0.5523], ["O", 0.1252, 0.4207, 0.7947], ["O", 0.8696, 0.5817, 0.4281], ["O", 0.5114, 0.6299, 0.5765], ["O", 0.147, 0.3735, 0.5275], ["Pr", 0.2649, 0.6857, 0.7825], ["O", 0.3406, 0.7189, 0.5409], ["Zr", 0.9496, 0.9586, 0.3692], ["O", 0.0816, 0.9192, 0.774], ["Zr", 0.5507, 0.4735, 0.5749], ["O", 0.3509, 0.9906, 0.6607], ["Zr", 0.6049, 0.998, 0.822], ["Pr", 0.2863, 0.0493, 0.8407], ["O", 0.2757, 0.0963, 0.5684], ["O", 0.4457, 0.6696, 0.3294], ["O", 0.9847, 0.5078, 0.6013], ["O", 0.8369, 0.143, 0.5591], ["Zr", 0.5383, 0.8251, 0.5741], ["Zr", 0.2318, 0.9654, 0.3745], ["H", 0.2318, 0.4199, 0.2789], ["H", 0.9979, 0.247, 0.2052], ["H", 0.4724, 0.3887, 0.2536], ["H", 0.6002, 0.9021, 0.2846], ["H", 0.4029, 0.6668, 0.8876], ["H", 0.7835, 0.4881, 0.9008], ["H", 0.4855, 0.976, 0.9204], ["H", 0.8222, 0.127, 0.8943]]}, "structure_after_r2scan": {"lattice_angstrom": [[11.424, 0.0, 0.0], [-5.712, 9.894, 0.0], [0.0, 0.0, 24.128]], "sites_fractional": [["W", 0.1413, 0.6307, 0.0588], ["Se", 0.8088, 0.2981, 0.9898], ["Se", 0.8094, 0.2985, 0.1286], ["W", 0.3088, 0.9648, 0.0588], ["Se", 0.9743, 0.6305, 0.9894], ["Se", 0.9749, 0.632, 0.1278], ["W", 0.1434, 0.132, 0.0574], ["Se", 0.8079, 0.7973, 0.989], ["Se", 0.81, 0.799, 0.1281], ["W", 0.308, 0.4653, 0.0587], ["Se", 0.9749, 0.1316, 0.989], ["Se", 0.9761, 0.1301, 0.1263], ["W", 0.4749, 0.7982, 0.059], ["Se", 0.1411, 0.4645, 0.9891], ["Se", 0.1417, 0.4651, 0.1282], ["W", 0.4749, 0.3001, 0.0593], ["Se", 0.1434, 0.9647, 0.9884], ["Se", 0.1421, 0.9655, 0.1273], ["W", 0.6425, 0.6322, 0.0594], ["Se", 0.3099, 0.3005, 0.9889], ["Se", 0.3068, 0.2981, 0.1281], ["W", 0.8083, 0.9636, 0.0583], ["Se", 0.4763, 0.6321, 0.9901], ["Se", 0.4747, 0.6315, 0.1285], ["W", 0.6428, 0.1326, 0.0592], ["Se", 0.307, 0.7963, 0.99], ["Se", 0.3079, 0.7978, 0.1282], ["W", 0.8077, 0.4641, 0.0589], ["Se", 0.476, 0.1349, 0.9905], ["Se", 0.4752, 0.1322, 0.1282], ["W", 0.9754, 0.7987, 0.0581], ["Se", 0.6411, 0.4658, 0.9901], ["Se", 0.642, 0.4653, 0.1288], ["W", 0.9754, 0.2987, 0.0589], ["Se", 0.6421, 0.9652, 0.9898], ["Se", 0.6425, 0.9649, 0.128], ["O", 0.7972, 0.8748, 0.7175], ["O", 0.4522, 0.9671, 0.8808], ["O", 0.6111, 0.6226, 0.6895], ["Zr", 0.4314, 0.5004, 0.3484], ["O", 0.9921, 0.1554, 0.7338], ["O", 0.3397, 0.1266, 0.7451], ["O", 0.3151, 0.4007, 0.7359], ["Pr", 0.4734, 0.2856, 0.4471], ["O", 0.0781, 0.9321, 0.3247], ["O", 0.0674, 0.1085, 0.5318], ["O", 0.3578, 0.7126, 0.4309], ["Zr", 0.1415, 0.9713, 0.511], ["O", 0.9151, 0.3424, 0.7109], ["O", 0.5955, 0.4655, 0.3692], ["O", 0.6503, 0.8889, 0.5012], ["O", 0.6262, 0.197, 0.8049], ["Pr", 0.8121, 0.0855, 0.6709], ["Pr", 0.3645, 0.5534, 0.4903], ["Zr", 0.9961, 0.324, 0.3165], ["Zr", 0.4709, 0.1289, 0.5917], ["O", 0.6295, 0.1642, 0.6508], ["O", 0.4155, 0.9375, 0.7792], ["Zr", 0.3369, 0.8536, 0.4754], ["O", 0.0684, 0.2856, 0.6276], ["Pr", 0.0994, 0.2359, 0.4413], ["O", 0.5641, 0.5256, 0.8086], ["O", 0.2223, 0.5634, 0.6877], ["O", 0.5425, 0.6242, 0.4277], ["O", 0.1005, 0.02, 0.4278], ["O", 0.7847, 0.7941, 0.3784], ["Zr", 0.1754, 0.9712, 0.696], ["O", 0.5754, 0.2494, 0.5299], ["Pr", 0.2488, 0.6855, 0.3444], ["Pr", 0.9087, 0.6116, 0.5261], ["O", 0.7492, 0.8942, 0.6034], ["Zr", 0.2185, 0.2523, 0.5852], ["O", 0.0071, 0.3529, 0.4089], ["O", 0.0193, 0.5174, 0.3364], ["O", 0.8902, 0.3916, 0.4982], ["O", 0.3798, 0.356, 0.5274], ["Zr", 0.4241, 0.6043, 0.6785], ["O", 0.8064, 0.2813, 0.3312], ["O", 0.6579, 0.5184, 0.496], ["Pr", 0.601, 0.8415, 0.3996], ["O", 0.572, 0.3192, 0.7303], ["O", 0.7614, 0.4191, 0.879], ["O", 0.4261, 0.4209, 0.273], ["Pr", 0.2143, 0.7279, 0.6259], ["O", 0.1468, 0.7746, 0.7136], ["Pr", 0.9096, 0.3798, 0.8134], ["O", 0.154, 0.8057, 0.5355], ["O", 0.6722, 0.8702, 0.825], ["Zr", 0.8177, 0.7724, 0.6516], ["Zr", 0.9873, 0.3565, 0.5625], ["Zr", 0.6539, 0.716, 0.7738], ["O", 0.4613, 0.6809, 0.7553], ["Zr", 0.876, 0.4188, 0.4008], ["O", 0.6573, 0.9737, 0.3168], ["O", 0.8772, 0.666, 0.6974], ["O", 0.0184, 0.8992, 0.6408], ["O", 0.3161, 0.031, 0.4661], ["Pr", 0.9401, 0.0088, 0.8066], ["O", 0.5179, 0.9888, 0.4282], ["Zr", 0.6192, 0.3814, 0.8154], ["Zr", 0.5188, 0.1019, 0.7245], ["O", 0.0537, 0.6294, 0.82], ["O", 0.7585, 0.5896, 0.6007], ["Pr", 0.7769, 0.4355, 0.675], ["O", 0.3214, 0.3819, 0.4141], ["O", 0.4376, 0.2778, 0.8521], ["O", 0.8668, 0.0377, 0.4446], ["Zr", 0.102, 0.3545, 0.7125], ["Zr", 0.9647, 0.7059, 0.7726], ["O", 0.3434, 0.9147, 0.323], ["Zr", 0.8539, 0.9713, 0.5231], ["O", 0.6737, 0.2775, 0.4187], ["O", 0.3281, 0.603, 0.8646], ["Pr", 0.5729, 0.1208, 0.3416], ["O", 0.9206, 0.8374, 0.5146], ["O", 0.3684, 0.4252, 0.6309], ["O", 0.838, 0.7556, 0.8107], ["O", 0.8095, 0.4898, 0.7711], ["O", 0.152, 0.1532, 0.8469], ["Zr", 0.3989, 0.3074, 0.6964], ["O", 0.1902, 0.7997, 0.4164], ["O", 0.8227, 0.143, 0.8518], ["Zr", 0.7141, 0.6133, 0.4175], ["Pr", 0.6862, 0.1451, 0.4905], ["O", 0.5231, 0.3248, 0.6274], ["O", 0.0084, 0.1574, 0.3448], ["Pr", 0.3105, 0.3937, 0.8345], ["O", 0.0012, 0.294, 0.2348], ["O", 0.3968, 0.1631, 0.3647], ["O", 0.2243, 0.1676, 0.6615], ["O", 0.6566, 0.0359, 0.7401], ["O", 0.4482, 0.7811, 0.6478], ["O", 0.2204, 0.4498, 0.3156], ["O", 0.4953, 0.9831, 0.5515], ["O", 0.1269, 0.4237, 0.7925], ["O", 0.8803, 0.591, 0.4283], ["O", 0.522, 0.6371, 0.569], ["O", 0.1517, 0.3798, 0.5248], ["Pr", 0.2649, 0.6891, 0.7816], ["O", 0.3444, 0.7242, 0.5406], ["Zr", 0.9576, 0.9705, 0.3675], ["O", 0.0895, 0.927, 0.7743], ["Zr", 0.5596, 0.4793, 0.5717], ["O", 0.3546, 0.9936, 0.6598], ["Zr", 0.6064, 0.0041, 0.8221], ["Pr", 0.2914, 0.0573, 0.8378], ["O", 0.2804, 0.1031, 0.5677], ["O", 0.4583, 0.681, 0.3308], ["O", 0.9946, 0.5208, 0.6002], ["O", 0.8441, 0.1535, 0.5601], ["Zr", 0.5427, 0.8278, 0.573], ["Zr", 0.2401, 0.9749, 0.372], ["H", 0.2421, 0.4314, 0.2789], ["H", 0.0121, 0.2227, 0.2191], ["H", 0.4493, 0.3511, 0.2697], ["H", 0.6118, 0.9006, 0.2905], ["H", 0.4084, 0.6693, 0.8835], ["H", 0.8114, 0.5108, 0.8926], ["H", 0.4719, 0.9672, 0.9196], ["H", 0.8378, 0.138, 0.8909]]}, "definitions": "The barrier for holes is the channel's valence edge less the insulator's, and that for electrons is the insulator's conduction edge less the channel's. By our own rule, the glass's valence edge passes over one filled level for every 20 anions, which in oxides usually puts it 0.2 to 0.7 eV under the highest, and with nitrogen can put it further. Its conduction edge passes over up to as many empty levels that are spread over fewer than ten atoms.", "run_times": ["r²SCAN and HSE06 on the channel in our DFT code, 2 runs (3 to 12 atoms): 24 to 45 s each on 16 vCPUs (AMD EPYC, Intel Xeon).", "melt, quench and vibrations of the glass with PET-MAD, 6 runs (98 atoms): 1,494 to 2,670 s each on 4 vCPUs (AMD EPYC).", "r²SCAN relaxation of the glass in our DFT code, 6 runs (98 atoms): 124 to 771 s each on 16 vCPUs (AMD EPYC, Intel Xeon).", "levels of the glass in our DFT code, once with HSE06 and twice with dielectric-dependent PBE0, 6 runs (98 atoms): 216 to 422 s each on 16 vCPUs (AMD EPYC, Intel Xeon).", "melt and quench of the film with PET-MAD, 16 runs (124 atoms): 1,286 to 2,872 s each on 4 vCPUs (AMD EPYC, Intel Xeon).", "relaxation of the sheet on the film with PET-MAD and D3, 16 runs (160 atoms): 384 to 839 s each on 4 vCPUs (AMD EPYC).", "r²SCAN+rVV10 relaxation of the stack in our DFT code, 16 runs (160 atoms): 88 to 340 s each on 16 vCPUs (AMD EPYC, Intel Xeon)."]}